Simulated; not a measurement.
{"material": "amorphous Si₀.₆Ho₀.₄O₁.₈ on 4H-SiC", "family": "amorphous insulators on GaN and silicon carbide", "design": {"channel": "4H-SiC", "host": "Si", "guest": "Ho", "share": 0.4, "nitrogen": 0}, "what": "one cell of amorphous Si₀.₆Ho₀.₄O₁.₈", "formula": "Ho16O72Si24", "method": "Quenched from the melt with the learned potential PET-MAD, which also gave the vibrations, and relaxed with its cell in r²SCAN (our DFT code). The gap with vibrations is from one snapshot, so its difference from the gap at rest is noisy. A gap is at Γ. It passes over one filled level for every 20 anions, and up to as many empty ones that are spread over fewer than ten atoms. The optical permittivity is from r²SCAN in VASP.", "check_against_measurements": {"summary": "Barriers for holes were compared with 18 photoemission values from three groups, mostly of simple oxides on GaN. A change of insulator within one group's values was 0.63 eV off, against 1.03 eV for predicting no change, but among the metal oxides alone it was hardly better than predicting no change. Barriers for electrons failed the same check (1.6 eV off, no better than no change), and oxynitrides, the interface's own dipole and the other properties are unchecked.", "properties": {"barrier for holes": {"bar": "missed, with an error in a change of 0.63 eV, where 0.5 was allowed and predicting no change gives 1.03", "least_change_taken_as_resolved": "0.65 eV"}}, "failed": {"barrier for electrons": "an error in a change of 1.63 eV, against a bar of 0.50 and 1.60 for predicting no change"}}, "known_limit": "Against 12 measured cases on GaN and SiC, ten of this method's conduction edges were within about 0.8 eV, as often high as low. MgO's was about 3 eV too low, and that of an oxide of Al and Ti 1.5 eV too high. So a change in the barrier for electrons between insulators was no better than predicting none. Where our DFT code holds a lanthanide's 4f shell in the core, it uses pslibrary's PAW files with an added f projector. That projector was set by agreement with VASP, so a repeat in VASP isn't wholly independent.", "caveats": ["The learned potential treated Ho as Y. DFT has Ho with its 4f shell in the core, so the edges leave out any 4f levels.", "By our own rule, a cell is partly crystallised if its cations' strongest Bragg peak is over half a perfect crystal's. Glassy ones have 0.15 to 0.4 of it, and some lie between.", "The hybrid's gaps of these glasses can miss those of real films by about 2 eV either way. Silica's is 9.9 eV against a measured 8.9 (Afanas'ev and Stesmans, 2000), and MgO's barriers on GaN are 2.3 eV for holes and 0.1 for electrons, against a measured 1.2 and 2.8 (Supardan and colleagues, 2019)."], "quench_ps": 13.8, "partly_crystallised": false, "density_g_cm3": 4.825, "optical_permittivity_zz": 2.812, "gap_ev": {"r2scan": 5.172, "hse06": 6.272, "dielectric_dependent_pbe0": 8.064, "dielectric_dependent_pbe0_with_vibrations": 7.738}, "cations": {"Ho": {"anions_around": 6.625, "median_bond_angstrom": 2.315}, "Si": {"anions_around": 4.0, "median_bond_angstrom": 1.627}}, "largest_force_left_ev_angstrom": 0.023, "structure_from_learned_potential": {"lattice_angstrom": [[11.623, 0.0, 0.0], [0.0, 11.623, 0.0], [0.0, 0.0, 11.623]], "sites_fractional": [["O", 0.1126, 0.1402, 0.3154], ["Ho", 0.6321, 0.9768, 0.1128], ["Ho", 0.0379, 0.8662, 0.9714], ["Ho", 0.5839, 0.2283, 0.6138], ["Si", 0.9069, 0.0692, 0.7604], ["O", 0.4579, 0.1338, 0.484], ["O", 0.9207, 0.1883, 0.4324], ["O", 0.5638, 0.1433, 0.8011], ["Si", 0.4289, 0.5741, 0.9947], ["O", 0.8069, 0.6151, 0.1956], ["O", 0.2311, 0.9651, 0.9343], ["Si", 0.3526, 0.3661, 0.6048], ["Ho", 0.7508, 0.1832, 0.3225], ["O", 0.3829, 0.2901, 0.7233], ["O", 0.0491, 0.5832, 0.6076], ["O", 0.189, 0.7271, 0.9668], ["O", 0.6981, 0.7221, 0.3741], ["O", 0.6371, 0.9469, 0.7003], ["O", 0.2604, 0.705, 0.6703], ["Ho", 0.5732, 0.7688, 0.8046], ["Si", 0.7466, 0.7432, 0.503], ["Si", 0.068, 0.2371, 0.6604], ["Ho", 0.6888, 0.47, 0.0927], ["Ho", 0.9879, 0.6343, 0.1754], ["O", 0.5905, 0.6124, 0.2006], ["O", 0.4808, 0.3884, 0.5644], ["Si", 0.0262, 0.6062, 0.7467], ["O", 0.6902, 0.8175, 0.1702], ["O", 0.8277, 0.493, 0.9652], ["Ho", 0.3189, 0.1014, 0.082], ["O", 0.9344, 0.694, 0.9762], ["Si", 0.2976, 0.1983, 0.7916], ["O", 0.057, 0.7435, 0.7598], ["O", 0.7682, 0.8782, 0.5238], ["O", 0.7167, 0.6775, 0.8783], ["O", 0.2547, 0.5242, 0.3018], ["Si", 0.6086, 0.3934, 0.3543], ["O", 0.8938, 0.5809, 0.7751], ["Si", 0.5148, 0.035, 0.4022], ["O", 0.3665, 0.5874, 0.1239], ["Si", 0.012, 0.2341, 0.3248], ["O", 0.6978, 0.3634, 0.2493], ["Si", 0.8391, 0.6199, 0.9037], ["Si", 0.3599, 0.6172, 0.6293], ["O", 0.9572, 0.2029, 0.7436], ["O", 0.0456, 0.6199, 0.3839], ["O", 0.033, 0.8019, 0.1602], ["O", 0.6044, 0.5152, 0.4179], ["Si", 0.3087, 0.8965, 0.2913], ["Si", 0.1865, 0.5906, 0.9462], ["O", 0.9647, 0.9783, 0.8423], ["O", 0.911, 0.2185, 0.9845], ["O", 0.4049, 0.9902, 0.329], ["O", 0.4779, 0.6991, 0.9653], ["O", 0.3043, 0.3736, 0.1368], ["Si", 0.2923, 0.9501, 0.8065], ["O", 0.9029, 0.0298, 0.6259], ["O", 0.0841, 0.79, 0.5432], ["O", 0.4775, 0.3856, 0.2901], ["O", 0.1058, 0.5417, 0.8429], ["O", 0.3983, 0.6385, 0.4998], ["O", 0.2896, 0.4899, 0.6293], ["O", 0.6751, 0.366, 0.7167], ["O", 0.2445, 0.9427, 0.1718], ["O", 0.6672, 0.6961, 0.6067], ["O", 0.9256, 0.2191, 0.2151], ["O", 0.7757, 0.1028, 0.8015], ["Ho", 0.1394, 0.4556, 0.4678], ["Si", 0.4047, 0.2989, 0.2054], ["Si", 0.2606, 0.5013, 0.1669], ["O", 0.6985, 0.0973, 0.535], ["O", 0.6414, 0.9462, 0.9172], ["O", 0.1957, 0.9126, 0.7107], ["O", 0.5197, 0.4722, 0.991], ["O", 0.4715, 0.6136, 0.7142], ["O", 0.4744, 0.2349, 0.1034], ["Ho", 0.3499, 0.8268, 0.0309], ["Si", 0.6512, 0.036, 0.8139], ["Si", 0.6983, 0.6968, 0.235], ["Si", 0.1517, 0.7912, 0.6655], ["O", 0.0507, 0.3633, 0.3387], ["O", 0.3673, 0.7773, 0.257], ["O", 0.3273, 0.2123, 0.9246], ["O", 0.6075, 0.0653, 0.3025], ["O", 0.15, 0.5358, 0.0802], ["O", 0.1713, 0.2341, 0.7533], ["O", 0.2699, 0.3027, 0.5137], ["O", 0.2125, 0.9255, 0.3869], ["O", 0.9953, 0.0306, 0.096], ["O", 0.873, 0.6858, 0.5141], ["Ho", 0.2686, 0.1247, 0.4291], ["Ho", 0.0617, 0.9532, 0.2637], ["Ho", 0.5139, 0.2921, 0.9225], ["Si", 0.9662, 0.0708, 0.5087], ["O", 0.6817, 0.3116, 0.9825], ["O", 0.3313, 0.0715, 0.7479], ["O", 0.0884, 0.129, 0.5638], ["O", 0.3141, 0.5393, 0.9192], ["O", 0.9625, 0.9725, 0.4158], ["O", 0.049, 0.3555, 0.5992], ["Ho", 0.612, 0.5164, 0.6138], ["Ho", 0.4412, 0.6118, 0.3239], ["O", 0.6472, 0.2935, 0.4421], ["O", 0.3976, 0.8637, 0.8287], ["Ho", 0.8154, 0.321, 0.8624], ["Si", 0.6699, 0.9656, 0.562], ["Si", 0.009, 0.678, 0.503], ["Si", 0.9039, 0.1381, 0.0941], ["O", 0.7761, 0.0952, 0.1366], ["O", 0.3323, 0.1977, 0.2648], ["O", 0.4495, 0.9787, 0.0683], ["O", 0.5563, 0.9307, 0.4866]]}, "structure_after_r2scan": {"lattice_angstrom": [[11.828, 0.07, -0.201], [0.07, 11.825, 0.035], [-0.201, 0.035, 10.99]], "sites_fractional": [["O", 0.1167, 0.1313, 0.3188], ["Ho", 0.6331, 0.974, 0.1138], ["Ho", 0.0408, 0.8674, 0.9759], ["Ho", 0.6016, 0.2281, 0.612], ["Si", 0.8986, 0.0763, 0.7687], ["O", 0.4636, 0.1342, 0.4884], ["O", 0.9238, 0.1868, 0.4308], ["O", 0.5588, 0.1443, 0.8051], ["Si", 0.4246, 0.5777, 0.9918], ["O", 0.8039, 0.6182, 0.1948], ["O", 0.2255, 0.9571, 0.9191], ["Si", 0.3556, 0.3648, 0.6184], ["Ho", 0.7522, 0.186, 0.3154], ["O", 0.3693, 0.2968, 0.7504], ["O", 0.0449, 0.5793, 0.6007], ["O", 0.1869, 0.7309, 0.9682], ["O", 0.6815, 0.7178, 0.3779], ["O", 0.6282, 0.9539, 0.6893], ["O", 0.2617, 0.7012, 0.657], ["Ho", 0.5725, 0.7682, 0.8081], ["Si", 0.7438, 0.7397, 0.509], ["Si", 0.0631, 0.238, 0.6714], ["Ho", 0.6871, 0.4831, 0.0786], ["Ho", 0.9814, 0.6332, 0.1667], ["O", 0.5908, 0.6138, 0.1908], ["O", 0.4841, 0.3784, 0.5838], ["Si", 0.0203, 0.6158, 0.7418], ["O", 0.6914, 0.8169, 0.1671], ["O", 0.8404, 0.493, 0.9631], ["Ho", 0.3318, 0.0946, 0.1095], ["O", 0.9306, 0.7001, 0.9725], ["Si", 0.2889, 0.1949, 0.8036], ["O", 0.0607, 0.7482, 0.7454], ["O", 0.7666, 0.8728, 0.5261], ["O", 0.7078, 0.662, 0.8926], ["O", 0.2633, 0.5252, 0.3182], ["Si", 0.6144, 0.3962, 0.35], ["O", 0.888, 0.5998, 0.7635], ["Si", 0.5146, 0.0471, 0.39], ["O", 0.3659, 0.5902, 0.1291], ["Si", 0.0176, 0.2262, 0.3221], ["O", 0.6986, 0.3711, 0.2392], ["Si", 0.838, 0.621, 0.9013], ["Si", 0.3653, 0.6138, 0.6379], ["O", 0.9473, 0.2071, 0.7439], ["O", 0.0337, 0.6004, 0.3671], ["O", 0.0332, 0.7969, 0.1684], ["O", 0.6145, 0.5117, 0.4242], ["Si", 0.3185, 0.897, 0.2992], ["Si", 0.1841, 0.5972, 0.9477], ["O", 0.954, 0.9822, 0.8538], ["O", 0.9011, 0.1972, 0.9711], ["O", 0.4015, 0.0083, 0.3101], ["O", 0.4725, 0.7018, 0.966], ["O", 0.3055, 0.3823, 0.1361], ["Si", 0.2875, 0.9515, 0.7879], ["O", 0.9001, 0.0325, 0.6287], ["O", 0.0846, 0.7753, 0.514], ["O", 0.4802, 0.3957, 0.2934], ["O", 0.096, 0.5486, 0.8451], ["O", 0.4276, 0.6268, 0.5132], ["O", 0.2964, 0.4903, 0.632], ["O", 0.6898, 0.3679, 0.7071], ["O", 0.2464, 0.9299, 0.1702], ["O", 0.6715, 0.6949, 0.6213], ["O", 0.9276, 0.216, 0.2072], ["O", 0.7644, 0.106, 0.7922], ["Ho", 0.1406, 0.4495, 0.4704], ["Si", 0.4018, 0.3075, 0.2139], ["Si", 0.2631, 0.5063, 0.1752], ["O", 0.7032, 0.0936, 0.5159], ["O", 0.643, 0.9432, 0.9148], ["O", 0.1982, 0.909, 0.6803], ["O", 0.5106, 0.4731, 0.9859], ["O", 0.4718, 0.6126, 0.7362], ["O", 0.4741, 0.2368, 0.1176], ["Ho", 0.3478, 0.8329, 0.0186], ["Si", 0.6454, 0.0371, 0.8099], ["Si", 0.6955, 0.6962, 0.2317], ["Si", 0.154, 0.7865, 0.6444], ["O", 0.0618, 0.3508, 0.3362], ["O", 0.3838, 0.7816, 0.2777], ["O", 0.3298, 0.1912, 0.9422], ["O", 0.6013, 0.0824, 0.2863], ["O", 0.151, 0.5421, 0.0859], ["O", 0.1601, 0.2319, 0.7788], ["O", 0.2708, 0.3005, 0.5257], ["O", 0.2314, 0.9295, 0.4033], ["O", 0.9966, 0.0214, 0.1042], ["O", 0.8703, 0.6856, 0.5028], ["Ho", 0.2714, 0.1273, 0.4452], ["Ho", 0.0731, 0.9428, 0.275], ["Ho", 0.5074, 0.2887, 0.9322], ["Si", 0.9684, 0.072, 0.513], ["O", 0.6782, 0.3223, 0.9771], ["O", 0.3154, 0.0779, 0.7325], ["O", 0.0873, 0.1301, 0.5751], ["O", 0.3076, 0.5481, 0.9131], ["O", 0.9673, 0.9727, 0.4191], ["O", 0.0518, 0.3557, 0.6061], ["Ho", 0.606, 0.519, 0.6218], ["Ho", 0.4537, 0.6139, 0.3254], ["O", 0.649, 0.2909, 0.4362], ["O", 0.397, 0.8706, 0.8145], ["Ho", 0.814, 0.3252, 0.8613], ["Si", 0.6711, 0.9657, 0.5482], ["Si", 0.0022, 0.6672, 0.4868], ["Si", 0.9035, 0.1243, 0.0921], ["O", 0.779, 0.0852, 0.1376], ["O", 0.3298, 0.2137, 0.2812], ["O", 0.4527, 0.9739, 0.0674], ["O", 0.5607, 0.9337, 0.4619]]}, "run_times": ["r²SCAN and HSE06 on the channel's crystal in our DFT code (8 atoms): 8 s on 16 vCPUs (Intel Xeon).", "melt, quench and vibrations of the glass with PET-MAD, 6 runs (112 atoms): 2,403 to 2,603 s each on 4 vCPUs (AMD EPYC).", "r²SCAN relaxation of the glass in our DFT code, 6 runs (112 atoms): 119 to 552 s each on 16 vCPUs (AMD EPYC, Intel Xeon).", "levels of the glass in our DFT code, once with HSE06 and twice with dielectric-dependent PBE0, 6 runs (112 atoms): 223 to 451 s each on 16 vCPUs (AMD EPYC, Intel Xeon).", "melt and quench of the insulator on the channel with PET-MAD, 10 runs (278 atoms): 1,169 to 2,249 s each on 16 vCPUs (AMD EPYC).", "r²SCAN relaxation of the stack in our DFT code, 10 runs (374 atoms): 228 to 746 s each on 16 vCPUs (Intel Xeon)."]}